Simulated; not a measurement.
{"formula": "Sr4RhTaO8", "space_group": "Cmmm", "property": "band gap", "method": {"name": "HSE06, without phonons or spin–orbit coupling, but for the values that name the coupling", "program": "dft"}, "notes": ["If this gap lies between the filled and the empty d levels of Rh, excitations within that shell can absorb light far below it.", "The change that spin–orbit coupling makes to the gap is from HSE06 made self-consistent with it.", "Coordinates of k are in the reciprocal axes of the conventional cell."], "structure": {"cell": {"a": 5.574, "b": 12.697, "c": 5.568}, "sites": [["Sr", "4i", 0, 0.3524, 0], ["Sr", "4j", 0, 0.1453, 0.5], ["Rh", "2a", 0, 0, 0], ["Ta", "2c", 0.5, 0, 0.5], ["O", "4i", 0, 0.1642, 0], ["O", "4j", 0, 0.34, 0.5], ["O", "8o", 0.2529, 0, 0.2539]], "relaxed_in": "r²SCAN", "starting_structure": "a guess, made by putting other elements into another crystal's structure, and relaxing or resizing it with learned potentials"}, "values": {"band_gap_eV": 3.51, "gap_type": "indirect, but nearly direct", "valence_top_at": "zone-boundary point k = (0.5, 0.5, 0.5)", "conduction_bottom_at": "zone-boundary point k = (0, 1, 0)", "least_direct_gap_eV": 3.52, "least_direct_gap_at": "zone-boundary point k = (0, 1, 0)", "band_gap_with_spin_orbit_eV": 3.51, "gap_type_with_spin_orbit": "direct, or nearly so", "least_direct_gap_with_spin_orbit_eV": 3.51}, "ground_state": {"method": "r²SCAN", "program": "dft", "energy_above_hull_meV_per_atom": 0, "band_gap_eV": 1.93, "band_gap_with_spin_orbit_eV": 1.92, "magnetic_order": "none"}, "notes_on_the_results": {"on_the_method": {"known_error": "In our tests on 13 compounds of Ru, Rh or Os without moments, to which it gave under 2.3 eV, HSE06's gap was always wider than the measured one, by 0.35 eV on average."}}, "run_times": {"this_property": ["HSE06 single point with band energies, 2 runs (14 atoms): 14 s (3×3×3 k-mesh, bands at 2 k-points) and 23 s (48 k-points, bands at 5 k-points) on 16 vCPUs (AMD EPYC).", "HSE06+SOC single point with band energies (14 atoms, 3×3×3 k-mesh, bands at 2 k-points): 83 s on 16 vCPUs (AMD EPYC).", "Together these used 32 vCPU-minutes."]}}